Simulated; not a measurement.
{"formula": "NaTlMoCl6", "space_group": "P-31c", "property": "magnetic ground state among collinear orders", "method": {"name": "r²SCAN+U+rVV10 (U = 2.7 eV on Mo)", "program": "dft", "known_error": "On oxides and halides with a U in our tests, it told rightly whether a magnet has a net moment or is an antiferromagnet in 158 of 184, missed measured ordered moments by 0.3 μB on average, and gave an order to 10 of 11 that really have none. Its competing phases and elements may have used any of our builds. Put on one zero, their energies agreed within 0.13 meV per atom in nine of ten, but about one magnetic run in fifty ended in another state."}, "notes": ["The moments are spins alone, and a site's is that within a sphere whose radius is about 0.4 of its atom's shortest bond. That holds only a third to three quarters of a 4d or 5d ion's spin.", "The values with spin–orbit coupling rest on a further run, with no atom moved and the spins started along c. All the others leave it out."], "caution": "Some of these results are doubtful; see the notes after them.", "values": {"magnetic_order": "antiferromagnetic", "kind_of_order_is_decided_in_this_method": true, "net_moment_μB_per_formula_unit": 0.0, "site_moments_μB": {"Mo": [1.45, -1.45]}, "with_spin_orbit": {"sizes_of_spin_moments_μB": {"Mo": 1.45}}, "without_it_on_the_same_k_points": {"sizes_of_spin_moments_μB": {"Mo": 1.45}}, "list_of_orders": [{"order": "the ground state's order (spins opposed in none of the Mo–Mo pairs at 6.83 Å and all at 7.58 Å)", "energy_meV_per_magnetic_atom": -0.7}, {"order": "spins opposed in none of the Mo–Mo pairs at 6.83 Å and half at 7.58 Å", "energy_meV_per_magnetic_atom": -0.4}, {"order": "parallel spins", "energy_meV_per_magnetic_atom": 0}, {"order": "spins opposed in 2/3 of the Mo–Mo pairs at 6.83 Å and 1/3 at 7.58 Å", "energy_meV_per_magnetic_atom": 0.2}]}, "structure": {"cell": {"a": 6.83, "c": 12.947}, "sites": [["Na", "2c", "1/3", "2/3", 0.25], ["Tl", "2b", 0, 0, 0], ["Mo", "2d", "2/3", "1/3", 0.25], ["Cl", "12i", 0.0403, 0.3877, 0.6423]], "relaxed_in": "r²SCAN+U+rVV10 (U = 2.7 eV on Mo)", "starting_structure": "a calculated one from the Alexandria database"}, "ground_state": {"method": "r²SCAN+U+rVV10", "program": "dft", "energy_above_hull_meV_per_atom": 73}, "notes_on_the_results": {"notes": ["By their coarse meshes of k-points, the list's energies can be several meV off.", "Spins are parallel out to 6.83 Å, and opposed in all of the Mo–Mo pairs at 7.58 Å and in all at 10.20 Å. The spins form alternating (001) layers, 6.5 Å apart. With its spins parallel, the net moment is 2.00 μB per formula unit, which counts the spin outside the spheres too.", "This is the lowest state found from seven collinear starts. The list's distances and energies, per Mo, are from rougher runs with fewer k-points, on the structure relaxed from parallel spins. With the full k-points, and relaxed only where that promised a gain, this state lies 0.7 meV per Mo below parallel spins. Relaxing this order promised next to no gain, so its structure is the one to which the parallel start relaxed. The list leaves out further states, from +0.3 up.", "The electrons with a U may settle in several states, and this is the lowest that a search found in this cell.", "The gap in r²SCAN+U+rVV10 may be too narrow, but a U on Mo or W can also open a gap in a crystal that is really a metal."]}}